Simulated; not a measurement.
{"formula": "KClO4", "space_group": "Pnma", "property": "Seebeck coefficient against doping and temperature", "of": {"carriers": "holes"}, "method": {"name": "Boltzmann equation at a constant relaxation time, on HSE06's bands with spin–orbit coupling, as our own script fitted them to its levels and r²SCAN's", "program": "The DFT code and BoltzTraP2 26.3.1", "known_error": "In our only tests with gaps over 1 eV in r²SCAN, on three oxides and TiCoSb, whose gaps reach 2.2 eV, it fell short of all 14 measured coefficients, typically by a third. Our checks add no k-points between the lines that a note describes, so a value can occasionally be off by several times what they show, above all where many bands cross near an edge, as in a supercell."}, "notes": ["Each mass is that of one parabolic band with as many holes and the same conductivity or Seebeck coefficient.", "The values without an axis are for grains of all orientations side by side.", "While one sign of carrier conducts, the coefficient depends on how the relaxation time changes with energy, and not on its length. The second set of values has scattering in proportion to the density of states, which in doped crystals missed measurements by more, nearly always falling short, and sometimes had the wrong sign.", "Doping only moves the Fermi level in the static crystal's bands, which is crude at 10²¹ per cm³. Phonon drag and polarons are left out, and whether the crystal can be so doped or so heated isn't calculated.", "The remaining notes are on the crystal's structure and ground state.", "The gap in r²SCAN is typically 20 to 30% too narrow, by our tests."], "caution": "Some of these results are doubtful; see the notes after them.", "values": {"net_doping_per_cm3": [1e+18, 1e+19, 1e+20, 1e+21], "seebeck_coefficient_microvolt_per_K": {"300 K": [806, 607, 410, 216], "600 K": [884, 685, 487, 290], "900 K": [920, 722, 524, 326]}, "seebeck_coefficient_with_scattering_by_density_of_states_microvolt_per_K": {"300 K": [750, 552, 354, 162], "600 K": [848, 649, 451, 256], "900 K": [902, 704, 506, 309]}, "seebeck_coefficient_by_axis_microvolt_per_K": {"a": {"300 K": [842, 644, 446, 250], "600 K": [899, 701, 502, 304], "900 K": [932, 733, 535, 336]}, "b": {"300 K": [794, 595, 397, 202], "600 K": [875, 677, 479, 282], "900 K": [918, 720, 521, 324]}, "c": {"300 K": [809, 611, 413, 223], "600 K": [887, 688, 490, 293], "900 K": [918, 720, 522, 323]}}, "conductivity_over_relaxation_time_1e18_per_ohm_m_s": {"300 K": [0.0024, 0.024, 0.23, 2.1], "600 K": [0.0013, 0.013, 0.13, 1.2], "900 K": [0.00092, 0.0092, 0.092, 0.9]}, "conductivity_over_relaxation_time_by_axis_1e18_per_ohm_m_s": {"a": {"300 K": [0.00097, 0.0097, 0.096, 0.94], "600 K": [0.00065, 0.0065, 0.065, 0.63], "900 K": [0.00049, 0.0049, 0.049, 0.48]}, "b": {"300 K": [0.0037, 0.037, 0.36, 3.2], "600 K": [0.0018, 0.018, 0.18, 1.7], "900 K": [0.0013, 0.013, 0.13, 1.2]}, "c": {"300 K": [0.0025, 0.025, 0.25, 2.2], "600 K": [0.0014, 0.014, 0.14, 1.3], "900 K": [0.001, 0.01, 0.1, 0.98]}}, "fermi_level_below_the_valence_band_top_eV": {"300 K": [-0.19, -0.13, -0.07, -0.01], "600 K": [-0.44, -0.32, -0.2, -0.08], "900 K": [-0.71, -0.53, -0.35, -0.17]}, "conductivity_mass_in_electron_masses": {"300 K": [12, 12, 12, 13], "600 K": [22, 22, 22, 23], "900 K": [31, 31, 31, 31]}, "seebeck_mass_in_electron_masses": {"300 K": [11, 11, 11, 11], "600 K": [10, 10, 10, 10], "900 K": [9.1, 9.1, 9.1, 9.0]}, "highest_power_factor_over_relaxation_time_1e10_W_per_m_K2_s": {"300 K": 10, "600 K": 10, "900 K": 9.5}, "doping_at_that_power_factor_per_cm3": {"300 K": 1e+21, "600 K": 1e+21, "900 K": 1e+21}, "seebeck_coefficient_at_that_power_factor_microvolt_per_K": {"300 K": 216, "600 K": 290, "900 K": 326}, "gap_of_these_bands_eV": 8.0}, "structure": {"cell": {"a": 8.788, "b": 5.636, "c": 7.238}, "sites": [["K", "4c", 0.1807, 0.25, 0.1593], ["Cl", "4c", 0.0701, 0.25, 0.6874], ["O", "4c", 0.1951, 0.25, 0.5571], ["O", "4c", 0.4264, 0.25, 0.9084], ["O", "8d", 0.0809, 0.0406, 0.8041]], "relaxed_in": "r²SCAN", "starting_structure": "a measured one from the Crystallography Open Database"}, "ground_state": {"method": "r²SCAN", "program": "dft", "energy_above_hull_meV_per_atom": 28, "magnetic_order": "none"}, "notes_on_the_results": {"notes": ["The holes are so heavy that they may hop rather than move in bands, which the calculation assumes.", "The bands are r²SCAN's, corrected by a fit to HSE06's own levels at 36 k-points. Near the edges the fit misses a point that is left out of it by about 1 meV, on average.", "The bands have a gap of 8.00 eV, against a gap of 6.76 eV in r²SCAN with spin–orbit coupling.", "Within 0.3 eV of their top, the valence bands have maxima at the zone-boundary point k = (0.5, 0, 0.5) (one valley), at a point near k = (0, 0, 0.32) (one valley), at the zone-boundary point k = (0.5, 0, 0) (one valley, shared by 2 bands, 0.07 eV lower), at the zone-boundary point k = (0, 0, 0.5) (one valley, 0.09 eV lower) and further off at other points. Here k is in the reciprocal axes of the conventional cell. Valleys with a barrier of under 15 meV between them count as one. Where two bands cross, the interpolation can make the crossing look like a valley.", "The sums count the calculated bands' states within 1.2 eV of the band edges, with BoltzTraP2's limit on the Fermi function's argument (fd._FD_XMAX) set to 60. For the second set, our script finds the mean squared velocity at each energy in bins of 0.005 meV, on up to eight randomly shifted k-meshes.", "BoltzTraP2 interpolated the bands from 241 k-points that symmetry leaves distinct, and misses further points near the edges by about 2 meV. The crystal's lattice planes lie up to 8.8 Å apart, so each k-point near a band edge was put on a line of 12 across the zone, at right angles to those planes. As a check, the sums were repeated with lines of half as many, and with a Fourier series that is smoother from one line to the next, each time with other random shifts. That changes the given tables of Seebeck coefficients and conductivities by 5% or less, with a coefficient's size taken as at least 86 μV/K and at most 500.", "The highest power factor is sought among the dopings of 10¹⁷ to 10²¹ per cm³ that give the coefficient the carriers' own sign, and leave the Fermi level within 0.5 eV of the gap. At 300, 600 and 900 K it is still rising at one of those limits.", "The remaining notes are on the crystal's structure and ground state.", "Only estimates put some other structures of this formula higher, so one may still be lower. They rest partly on a stored DFT result in the DFT code's r²SCAN+rVV10, shifted by a fit to the scale of the DFT code's r²SCAN, and partly on structures that a learned potential relaxed, and DFT didn't."]}, "run_times": {"this_property": ["r²SCAN+SOC single point with band energies, 4 runs (24 atoms, 24 k-points): from 18 s (bands at 6 k-points) to 58 s (bands at 65 k-points) on 16 vCPUs (AMD EPYC), summing to 2.1 min.", "Gaussian-process model of a hybrid's correction to the bands, 3 runs: 1 s each on 4 vCPUs (AMD EPYC), summing to 3 s.", "HSE06+SOC single point with band energies, 3 runs (24 atoms, 12 k-points, light settings): from 55 s (bands at 9 k-points) to 80 s (bands at 12 k-points) on 32 vCPUs (AMD EPYC), summing to 3.3 min.", "r²SCAN+SOC single point with band energies, 2 runs (24 atoms, 24 k-points): 1.7 min (bands at 85 k-points) and 1.7 min (bands at 86 k-points) on 16 vCPUs (Intel Xeon).", "BoltzTraP2, band interpolation and Boltzmann transport, 3 runs (24 atoms, 14 bands): from 23 s to 26 s (both of those: 241 irreducible k-points) on 4 vCPUs (AMD EPYC), summing to 74 s.", "BoltzTraP2, band interpolation and search for valleys (24 atoms, 14 bands, 76 irreducible k-points): 4 s on 4 vCPUs (AMD EPYC).", "Together these used 3.3 vCPU-hours."]}}